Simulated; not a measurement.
{"material": "amorphous SiO₂/largely crystalline HfO₂ with an oxide layer of Ag, at 10.9×10¹⁴ cations/cm²", "family": "thinner and thicker dipole layers between amorphous silica and largely crystalline hafnia", "design": {"dopant": "Ag", "codopant": null, "share": 50, "cations": 12}, "added_cations_1e14_per_cm2": {"Ag": 10.88}, "method": "Learned potentials made this structure. NEP89 quenched the two films, and PET-MAD relaxed them, and then, with every mass set to 25 u, melted the middle of the stack at 5000 K, held it at 3200 K for 4.5 ps, cooled it to 1400 K in 9 ps and then to 100 K, and relaxed it. r²SCAN at 500 eV (PAW, Γ point, dipole correction) then relaxed it for up to 12 steps, towards 0.12 eV/Å. Atoms tagged 0 stayed where the potentials put them, and those tagged 2 moved as one body. The undoped stacks' and crystalline oxides' values were calculated beforehand in the DFT code, with the same PAW files. A threshold shift is the vacuum step of a blank, which is the same stack with a layer of HfO₂, less this stack's. The blank's layer has as many cations as this one. What HSE06 adds to the blank is taken from a blank with eight. No cell was tested for whether bonds still join the silica to the hafnia.", "check_against_measurements": "At this dose the method failed its check. With La, Al and Y, mean shifts from the blank were 0.37 V off, where predicting no shift gives 0.29, though the three came out in the measured order. From the stack with no layer, which wasn't the check's zero, they were 0.20 V off. The measured values were interpolated or scaled from other doses, and the other elements and quantities are unchecked at this one. No measured shift was compared for Ag.", "limits": "There is no silicon channel, gate metal or fixed charge, and the layer was put at the interface by hand. The potentials have no explicit long-range electrostatics. PET-MAD's energies favour large dipoles more than r²SCAN's do, so it probably exaggerates differences between layers. The slab's free faces can set its gap. The melt's height is fixed by an assumed volume for each oxide, which the added thickness mostly repeats.", "note": "This is one small glass. Its step scatters from glass to glass by 0.6 to 1.2 V, depending on the layer, so only the mean of many is a prediction. A state's shares are as the DFT code divides it among the atoms, and another division would give other shares.", "zero_of_the_shifts": "The blank only adds HfO₂ to HfO₂, which should shift nothing, yet its vacuum step lies 0.41 ± 0.05 V from that of the stack with no layer, for an unknown cause. So the zero of these shifts is unsure by about that much, and those from the blank were mostly more negative than the measured ones.", "threshold_shift_of_all_cells_V": {"mean": -1.134, "standard_error": 0.082, "cells": 111, "mean_from_the_stack_with_no_layer": -0.73}, "r2SCAN": {"vacuum_step_hafnia_less_silica_eV": -0.624, "slab_gap_eV": 0.977, "highest_filled_state_shares": {"Si": 0.02, "O": 0.43, "Hf": 0.01, "Ag": 0.55}, "lowest_empty_state_shares": {"Si": 0.02, "O": 0.32, "Hf": 0.02, "Ag": 0.63}, "threshold_shift_V": -1.522, "largest_force_left_eV_per_angstrom": 0.422, "dopants": {"Ag": {"effective_coordination_number": 2.54, "oxygen_bond_angstrom": 2.236, "share_of_its_oxygens_on_Si": 0.7, "share_of_its_oxygens_on_Hf": 0.6}}, "Si_O_Si_bridges": 39, "oxygens_on_one_Si": 17, "O_O_bonds": 0}, "structure_from_the_learned_potentials": {"cell_angstrom": [10.5, 10.5, 29.0], "elements": "Si O O Si O O Si O O O O O O O O O O O Si Si O Si O O O O Si Si O O Si O O Si Si O Si O Si Si O O O O Si Si O O O O O O O Si Si O O O Si Si Si O O Si O O O Si O O O Si O Hf Hf O Hf O O O Hf O O Hf O O O O O O Hf Hf Hf O O O O Hf O Hf Hf O O Hf Hf O O Hf O Hf Hf O Hf O Hf O Hf O O O O O Hf O O Hf O O O Hf O O O O O O O O O O O Hf O Hf Ag Ag Ag Ag Ag Ag O O Ag Ag Ag O Ag Ag O Ag O O", "tags": "110110010111001001101111011001000100010100000111100100100011011010001010111222122112212221121211222211121221122221121111221122121121211221221112111111111111111111", "positions_angstrom": [[5.17, 9.426, 10.99], [3.526, 6.614, 9.722], [6.627, 9.704, 5.286], [5.448, 0.047, 13.893], [8.372, 6.045, 12.123], [6.718, 4.893, 7.48], [4.509, 2.993, 8.193], [5.871, 2.947, 9.063], [7.6, 8.615, 7.578], [10.466, 3.04, 14.722], [5.876, 6.185, 10.976], [6.456, 9.077, 10.079], [5.556, 5.339, 5.143], [1.045, 4.351, 5.803], [4.144, 10.024, 9.858], [8.348, 3.036, 8.143], [1.243, 9.675, 5.417], [7.649, 4.605, 10.048], [0.402, 8.402, 11.805], [0.204, 8.68, 6.193], [4.381, 8.165, 11.639], [0.395, 1.628, 15.436], [3.85, 0.06, 14.124], [0.833, 8.993, 10.38], [4.457, 6.346, 7.262], [1.85, 6.963, 18.693], [4.33, 6.611, 11.161], [7.862, 9.688, 6.363], [9.864, 2.401, 6.106], [2.098, 2.105, 10.504], [4.021, 10.445, 8.302], [7.293, 3.114, 5.695], [2.915, 6.08, 5.169], [0.759, 2.3, 9.59], [3.371, 5.82, 8.325], [4.822, 3.277, 6.613], [7.117, 3.914, 8.723], [8.941, 9.586, 9.587], [1.555, 5.878, 6.059], [7.484, 6.026, 10.814], [3.652, 4.265, 8.742], [3.831, 10.454, 5.182], [1.917, 5.953, 7.64], [3.85, 1.557, 8.392], [6.113, 4.17, 6.141], [6.437, 8.678, 16.285], [8.045, 7.099, 9.699], [0.926, 6.951, 12.083], [6.14, 1.41, 14.446], [1.891, 1.73, 6.035], [5.171, 9.845, 7.321], [5.987, 9.321, 14.855], [8.015, 0.734, 6.851], [0.844, 2.901, 6.54], [5.958, 5.702, 16.686], [9.223, 9.119, 5.685], [2.683, 10.059, 7.467], [0.941, 3.118, 8.153], [10.493, 9.738, 9.173], [7.72, 8.593, 9.206], [2.395, 0.167, 5.98], [3.578, 5.657, 12.222], [1.469, 1.884, 16.703], [8.362, 2.306, 6.672], [0.331, 0.793, 9.094], [4.749, 7.971, 5.263], [0.517, 7.113, 5.802], [4.431, 6.442, 5.648], [1.347, 0.657, 14.553], [0.293, 8.938, 7.8], [10.163, 3.08, 10.492], [5.069, 9.499, 5.722], [2.849, 8.958, 16.556], [4.485, 2.14, 19.452], [5.562, 2.414, 16.14], [3.589, 9.148, 22.038], [4.706, 7.4, 22.327], [6.071, 0.397, 23.799], [4.712, 7.445, 20.078], [3.587, 5.653, 22.038], [4.704, 0.398, 22.324], [9.697, 2.103, 18.387], [2.633, 1.709, 19.336], [7.37, 9.142, 23.428], [3.589, 2.15, 22.036], [10.265, 7.39, 20.231], [8.839, 5.646, 22.039], [6.115, 2.142, 21.841], [8.514, 0.392, 23.849], [9.719, 5.322, 18.173], [9.046, 0.232, 17.829], [2.121, 9.147, 23.432], [0.648, 5.612, 19.595], [3.265, 3.9, 23.851], [2.206, 5.161, 15.844], [4.681, 3.981, 20.25], [8.514, 3.891, 23.848], [4.704, 3.901, 22.324], [8.519, 7.394, 23.855], [7.366, 2.142, 23.425], [3.022, 0.36, 15.897], [7.927, 9.277, 16.587], [4.61, 0.848, 17.022], [2.118, 2.149, 23.427], [3.565, 7.917, 18.223], [0.822, 3.899, 23.8], [8.841, 9.142, 22.038], [0.902, 9.024, 19.696], [7.065, 5.232, 17.79], [9.958, 7.394, 22.33], [9.954, 3.894, 22.325], [0.87, 9.137, 21.847], [7.369, 5.643, 23.428], [0.002, 0.346, 20.138], [6.256, 9.106, 19.721], [3.27, 7.401, 23.857], [0.775, 2.231, 19.696], [5.788, 4.501, 15.616], [9.564, 0.85, 15.902], [7.719, 10.266, 19.178], [6.117, 9.14, 21.843], [6.077, 7.394, 23.801], [2.654, 3.627, 16.943], [10.114, 3.866, 20.251], [6.072, 3.897, 23.799], [2.118, 5.649, 23.43], [5.063, 0.334, 20.175], [0.865, 2.142, 21.843], [5.542, 8.817, 17.672], [8.42, 3.765, 18.548], [6.116, 5.644, 21.842], [10.474, 9.366, 17.919], [0.867, 5.643, 21.845], [7.34, 4.132, 20.046], [4.48, 3.302, 17.757], [3.265, 0.4, 23.849], [8.838, 2.141, 22.035], [7.315, 2.522, 17.242], [0.827, 7.393, 23.806], [0.823, 0.399, 23.8], [2.766, 9.336, 19.319], [6.036, 5.667, 19.668], [7.221, 7.32, 19.632], [9.955, 0.393, 22.325], [10.491, 5.205, 11.006], [9.181, 9.296, 14.706], [2.726, 3.911, 11.352], [0.77, 7.988, 16.067], [8.822, 7.418, 17.91], [8.375, 3.368, 15.386], [3.608, 2.622, 15.362], [1.658, 4.032, 18.705], [3.916, 4.215, 13.866], [9.206, 6.643, 14.036], [2.005, 1.18, 12.5], [5.651, 10.318, 12.268], [10.292, 2.967, 12.606], [1.596, 6.102, 13.989], [4.748, 6.109, 17.731], [10.437, 5.378, 16.104], [10.1, 9.294, 12.779], [6.497, 7.067, 15.956]]}, "structure_after_r2SCAN": {"cell_angstrom": [10.5, 10.5, 29.0], "elements": "Si O O Si O O Si O O O O O O O O O O O Si Si O Si O O O O Si Si O O Si O O Si Si O Si O Si Si O O O O Si Si O O O O O O O Si Si O O O Si Si Si O O Si O O O Si O O O Si O Hf Hf O Hf O O O Hf O O Hf O O O O O O Hf Hf Hf O O O O Hf O Hf Hf O O Hf Hf O O Hf O Hf Hf O Hf O Hf O Hf O O O O O Hf O O Hf O O O Hf O O O O O O O O O O O Hf O Hf Ag Ag Ag Ag Ag Ag O O Ag Ag Ag O Ag Ag O Ag O O", "tags": "110110010111001001101111011001000100010100000111100100100011011010001010111222122112212221121211222211121221122221121111221122121121211221221112111111111111111111", "positions_angstrom": [[5.133, 9.431, 10.905], [3.517, 6.676, 9.678], [6.627, 9.704, 5.286], [5.301, 0.227, 13.631], [8.279, 6.026, 12.143], [6.718, 4.893, 7.48], [4.509, 2.993, 8.193], [5.867, 2.958, 9.069], [7.6, 8.615, 7.578], [10.292, 3.007, 14.549], [5.825, 6.158, 10.916], [6.405, 9.065, 9.997], [5.556, 5.339, 5.143], [1.045, 4.351, 5.803], [4.05, 9.966, 9.827], [8.348, 3.036, 8.143], [1.243, 9.675, 5.417], [7.658, 4.618, 10.038], [0.255, 8.395, 11.732], [0.204, 8.68, 6.193], [4.425, 8.18, 11.646], [0.144, 1.561, 15.235], [3.705, 0.184, 13.867], [0.802, 9.02, 10.366], [4.457, 6.346, 7.262], [1.555, 7.076, 18.357], [4.3, 6.648, 11.121], [7.862, 9.688, 6.363], [9.864, 2.401, 6.106], [2.056, 2.137, 10.421], [4.021, 10.445, 8.302], [7.293, 3.114, 5.695], [2.915, 6.08, 5.169], [0.703, 2.285, 9.548], [3.371, 5.82, 8.325], [4.822, 3.277, 6.613], [7.117, 3.914, 8.723], [8.915, 9.599, 9.574], [1.555, 5.878, 6.059], [7.431, 6.027, 10.802], [3.652, 4.265, 8.742], [3.831, 10.454, 5.182], [1.917, 5.953, 7.64], [3.85, 1.557, 8.392], [6.113, 4.17, 6.141], [6.184, 8.742, 15.941], [8.049, 7.118, 9.741], [0.802, 6.959, 12.01], [5.952, 1.619, 14.136], [1.891, 1.73, 6.035], [5.171, 9.845, 7.321], [5.88, 9.52, 14.563], [8.015, 0.734, 6.851], [0.844, 2.901, 6.54], [5.618, 5.785, 16.254], [9.223, 9.119, 5.685], [2.683, 10.059, 7.467], [0.941, 3.118, 8.153], [10.467, 9.748, 9.152], [7.711, 8.594, 9.195], [2.395, 0.167, 5.98], [3.479, 5.726, 12.133], [1.196, 1.815, 16.51], [8.362, 2.306, 6.672], [0.289, 0.796, 9.024], [4.749, 7.971, 5.263], [0.517, 7.113, 5.802], [4.431, 6.442, 5.648], [1.095, 0.588, 14.355], [0.293, 8.938, 7.8], [10.055, 3.034, 10.406], [5.069, 9.499, 5.722], [2.671, 8.944, 16.086], [4.233, 2.226, 19.044], [5.261, 2.562, 15.829], [3.205, 9.246, 21.571], [4.322, 7.498, 21.86], [5.687, 0.495, 23.332], [4.356, 7.553, 19.629], [3.203, 5.751, 21.571], [4.32, 0.497, 21.857], [9.407, 2.263, 17.936], [2.363, 1.904, 18.896], [6.986, 9.24, 22.96], [3.205, 2.249, 21.569], [9.879, 7.487, 19.756], [8.455, 5.744, 21.572], [5.731, 2.241, 21.374], [8.13, 0.491, 23.382], [9.43, 5.456, 17.671], [8.882, 0.303, 17.63], [1.737, 9.245, 22.964], [0.291, 5.743, 19.201], [2.881, 3.999, 23.384], [1.913, 5.233, 15.619], [4.332, 4.1, 19.801], [8.13, 3.989, 23.381], [4.32, 4.0, 21.857], [8.134, 7.493, 23.388], [6.982, 2.24, 22.958], [2.801, 0.389, 15.647], [7.718, 9.165, 16.324], [4.355, 0.998, 16.794], [1.734, 2.247, 22.96], [3.277, 7.986, 17.834], [0.438, 3.997, 23.333], [8.456, 9.24, 21.571], [0.633, 9.063, 19.257], [6.775, 5.376, 17.317], [9.574, 7.492, 21.863], [9.57, 3.992, 21.858], [0.485, 9.236, 21.38], [6.985, 5.741, 22.96], [-0.358, 0.423, 19.55], [5.964, 9.197, 19.304], [2.886, 7.499, 23.39], [0.473, 2.373, 19.248], [5.45, 4.592, 15.184], [9.256, 0.84, 15.638], [7.374, 10.433, 18.763], [5.733, 9.239, 21.376], [5.693, 7.493, 23.334], [2.336, 3.645, 16.661], [9.737, 3.99, 19.777], [5.688, 3.995, 23.332], [1.734, 5.748, 22.963], [4.708, 0.395, 19.735], [0.481, 2.241, 21.376], [5.255, 8.897, 17.266], [8.11, 3.89, 18.099], [5.732, 5.742, 21.375], [10.229, 9.346, 17.486], [0.482, 5.741, 21.378], [6.977, 4.205, 19.563], [4.19, 3.493, 17.372], [2.88, 0.498, 23.382], [8.454, 2.24, 21.568], [6.999, 2.676, 16.838], [0.443, 7.492, 23.339], [0.439, 0.497, 23.333], [2.454, 9.489, 18.783], [5.705, 5.766, 19.231], [6.874, 7.412, 19.218], [9.57, 0.491, 21.858], [10.364, 5.162, 10.993], [8.947, 9.24, 14.489], [2.568, 4.048, 11.132], [0.622, 7.969, 15.749], [8.624, 7.32, 17.072], [8.02, 3.121, 14.746], [3.254, 2.608, 15.062], [1.294, 4.153, 18.325], [3.606, 4.144, 13.598], [8.055, 6.558, 14.222], [2.122, 1.361, 12.448], [5.59, 10.473, 12.05], [10.134, 2.854, 12.468], [1.471, 6.1, 13.8], [4.43, 6.218, 17.28], [10.074, 5.158, 15.559], [9.84, 9.26, 12.62], [6.141, 7.151, 15.463]]}, "run_times": ["melt and quench of 2 cells with the learned potential PET-MAD, 64 runs (162 atoms): 2,714 to 6,648 s each on 4 vCPUs (AMD EPYC, Intel Xeon).", "r²SCAN relaxation, 126 runs (162 atoms): 126 to 1,139 s each on 16 vCPUs (AMD EPYC, Intel Xeon).", "HSE06 single point, 3 runs (162 atoms): 479 to 527 s each on 16 vCPUs (AMD EPYC)."]}